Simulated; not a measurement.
{"film": "amorphous Y₂O₃", "guest": "Co", "method": "Plane-wave PAW DFT in our DFT code, at Γ, in fixed periodic cells with one added atom of the guest. Many starts were proposed by a learned potential, and r²SCAN found every structure here, with a cutoff of 330 eV, coarse grids and a held total spin. Energies are single points at those structures, with a free spin and the program's search for lower electronic states, in r²SCAN, r²SCAN+rVV10 and PBEsol at 570 eV, and in HSE06 and DD-PBE0 at 510 eV. (The cutoffs are smooth, and the program's warnings quote their upper ends, 10% higher.) Another method may prefer another site, spin or path than r²SCAN's. DD-PBE0 is PBE0 with 1/ε∞ of exact exchange, here 0.26. A full shell with a wide gap was tested for a magnetic state only in r²SCAN. There is no spin–orbit coupling, and no thermal or zero-point term. A cell's highest filled and lowest empty Kohn–Sham levels are given where they lie at the guest, shifted for its images, which can put them outside the gap.", "cells": "The film is modelled by 6 periodic cells, with no surface, which were chosen from 12 for a low energy and a wide gap. First the learned potential PET-MAD-S 1.6 quenched them from the melt at a median rate of about 600 K/ps, with springs to keep hot anions from pairing. r²SCAN, in an earlier build of our DFT code, then aged each by keeping whichever of over 100 local disturbances lowered it, and r²SCAN+rVV10 relaxed it to zero stress. This record uses 1 of them. Cell 1 is left out, as its film partly crystallised during the searches.", "check_against_measurements": "We found no measured energy of solution or charge level to check these against. Ten ions' bonds in silica, two silicate glasses and As₂Se₃ were a mean of 3.7% from those in X-ray absorption, and mostly too long, which missed our mark of 3%. The measured ions have compensating charges nearby, which these lack, and six are in a glass of another composition.", "known_errors": "Cells scatter by a median 0.14 eV, and in 10 trials another seed's first search moved the stablest energy by a mean of 0.15 eV (each about 6% of a typical one), and at worst by 0.65 eV. In cells four times as large, 9 energies at charge +1 moved by a mean of 0.02 eV (about 1%), 16 at +2 by 0.10 eV (2%), and 10 at higher charges by 0.25 eV (5%), and at worst by 0.53 eV. About a tenth of charged sites have a potential that is centred away from the guest, and can be further off. VASP's r²SCAN, at the same structures, differed from 21 energies of solution by a mean of 0.04 eV (1.5%). A search twice as hard found a site over 0.1 eV lower for 16 of 81 charges, and ended that much higher for 3. Real films have rarer and deeper sites, and other defects, than a few small cells do, and their density may differ.", "film_alone": {"atoms_in_a_cell": {"O": 63, "Y": 42}, "density_g_per_cm3": 5.19, "r²SCAN_permittivity_at_Γ_as_a_median_of_three_cells": {"static": 17.87, "optical": 3.85}, "gap_at_Γ_eV": {"r²SCAN": 4.22, "r²SCAN+rVV10": 4.15, "PBEsol": 3.64, "HSE06": 5.21, "DD-PBE0": 6.03}}, "definitions": "An energy of solution is that of moving one atom from its own crystal (ferromagnetic hcp Co, relaxed in each semilocal method on a dense mesh), or from the vacuum, to the lowest site found in a cell. Any electrons go to or from the middle of that method's gap. A real contact sets another Fermi level, and each eV higher adds the charge × 1 eV, so a negative energy needn't mean that the metal dissolves. A charge is the whole cell's, and needn't be the guest's oxidation state. Its images are corrected by Kumagai and Oba's scheme. Charges from −1 to +3 were tried. A learned potential relaxed over 100 starts in a cell, in its voids and its bonds, and at each charge r²SCAN relaxed the lowest few and some others. In cell 1 r²SCAN also started from low sites found there for Al, Ni, Cu and Mg. In cell 2 r²SCAN also started from low sites found there for Rh. The guest replaces no atom, so a slow reaction with the film could end lower. A charge has values only if r²SCAN leaves no loose electron, hole or spin in the film in at least half of the cells, though the film's own bonds may take up or give a pair of electrons. A level under 0 or over the gap lies in a band. Two of the film's atoms count as bonded up to 0.33 Å over their covalent radii's sum, unless both are Si, Ge, B or P and they share two or more N, O or C neighbours. A bond is listed as broken or made only if their distance also changes by over 0.5 Å, and a metal's contacts with metals, Si or Ge aren't listed.", "stablest_charge_at_mid-gap": {"r²SCAN": "+1", "PBEsol": "+1", "HSE06": "+2", "DD-PBE0": "+2"}, "its_mean_energy_of_solution_eV": {"from_the_free_atom": {"PBEsol": -4.39}}, "references'_moments_μB": {"the_free_atom": 3.0, "an_atom_of_its_crystal": {"r²SCAN": 1.8, "r²SCAN+rVV10": 1.7, "PBEsol": 1.6}}, "mean_charge_levels_over_the_valence_edge_eV": {"r²SCAN": {"+3/+2": 0.98, "+2/+1": 2.1, "+1/0": 3.12, "0/−1": 3.57}, "r²SCAN+rVV10": {"+3/+2": 0.98, "+2/+1": 2.08, "+1/0": 3.12, "0/−1": 3.55}, "PBEsol": {"+3/+2": 1.08, "+2/+1": 1.62, "+1/0": 2.32, "0/−1": 3.78}, "HSE06": {"+3/+2": 1.17, "+2/+1": 3.16, "+1/0": 4.04, "0/−1": 4.14}, "DD-PBE0": {"+3/+2": 1.58, "+2/+1": 3.63, "+1/0": 4.52, "0/−1": 4.57}}, "methods_agree_on": {"the_stablest_charge": false, "the_sign_from_its_crystal": true, "the_sign_from_the_free_atom": true}, "by_charge": {"−1": {"mean_from_its_crystal_eV": {"r²SCAN": 3.34, "r²SCAN+rVV10": 3.26, "PBEsol": 3.89}, "mean_from_the_free_atom_eV": {"r²SCAN": -1.29, "r²SCAN+rVV10": -1.64, "PBEsol": -1.93, "HSE06": -0.11, "DD-PBE0": -0.06}, "r²SCAN_lowest_sites": {"cell 2": {"charge_correction_in_that_eV": 0.04, "film's_bonds_changed": {"broken": {"Y–O": 3}, "made": {"Y–O": 4}}, "neighbours_Å": "O 1.96, O 2.46, Y 2.80, Y 2.89, Y 3.08, Y 3.24", "guest's_Bader_charge_e": -0.32, "cell's_moment_μB": 2.0, "guest's_Hirshfeld_moment_μB": 1.96, "highest_filled_level": {"over_the_film's_valence_edge_eV": 2.2, "share_on_the_guest": 0.39}, "lowest_empty_level": {"over_the_film's_valence_edge_eV": 3.9, "share_on_the_guest": 0.59}}}}, "0": {"mean_from_its_crystal_eV": {"r²SCAN": 1.88, "r²SCAN+rVV10": 1.78, "PBEsol": 1.93}, "mean_from_the_free_atom_eV": {"r²SCAN": -2.74, "r²SCAN+rVV10": -3.11, "PBEsol": -3.89, "HSE06": -1.65, "DD-PBE0": -1.61}, "r²SCAN_lowest_sites": {"cell 2": {"film's_bonds_changed": {"broken": {"Y–O": 6}, "made": {"Y–O": 7}}, "guest's_Bader_charge_e": 0.1, "cell's_moment_μB": 1.0, "guest's_Hirshfeld_moment_μB": 1.09, "highest_filled_level": {"over_the_film's_valence_edge_eV": 2.83, "share_on_the_guest": 0.77}, "atoms_within_3.6_Å_of_the_guest_xyz": "O -1.04 -1.10 1.02; O 1.06 1.33 -0.67; Y -2.16 1.04 1.09; O 2.11 -0.97 1.64; Y 0.78 -1.92 -2.06; Y 2.95 0.31 -0.06; O -1.60 2.70 -0.32; Y -2.42 -1.94 -0.58; O 0.17 -0.19 -3.24; Y 0.31 -1.64 2.79; Y 0.78 3.17 0.54; O 2.74 -1.74 -0.92; O 1.97 1.95 2.11; Y 1.34 1.69 -2.83; O -0.62 -3.37 -0.97"}}}, "+1": {"mean_from_the_free_atom_eV": {"PBEsol": -4.39, "HSE06": -3.09, "DD-PBE0": -3.12}, "r²SCAN_lowest_sites": {"cell 2": {"charge_correction_in_that_eV": 0.09, "film's_bonds_changed": {"broken": {"Y–O": 9}, "made": {"Y–O": 8}}, "neighbours_Å": "O 1.83, O 1.84, O 2.15, Y 3.08", "guest's_Bader_charge_e": 0.62, "cell's_moment_μB": 2.0, "guest's_Hirshfeld_moment_μB": 1.83, "highest_filled_level": {"over_the_film's_valence_edge_eV": 1.87, "share_on_the_guest": 0.77}, "lowest_empty_level": {"over_the_film's_valence_edge_eV": 3.68, "share_on_the_guest": 0.67}, "atoms_within_3.6_Å_of_the_guest_xyz": "O -1.41 -0.93 0.70; O 0.89 1.37 -0.86; O 1.60 -0.76 1.22; Y -2.60 1.09 0.87; Y 2.89 0.47 -0.50; Y -0.14 -1.53 2.55; Y 0.44 -1.91 -2.37; O 2.42 -1.60 -1.25; O 1.58 2.07 1.94; Y 0.45 3.22 0.31; O -1.94 2.66 -0.57; O -0.24 -0.16 -3.42; Y -2.83 -1.92 -0.83"}}}, "+3": {"mean_from_its_crystal_eV": {"r²SCAN+rVV10": 1.84, "PBEsol": 2.37}, "mean_from_the_free_atom_eV": {"r²SCAN+rVV10": -3.05, "PBEsol": -3.45, "HSE06": -2.22, "DD-PBE0": -2.29}, "r²SCAN_lowest_sites": {"cell 2": {"charge_correction_in_that_eV": 0.76, "film's_bonds_changed": {"broken": {"Y–O": 6}, "made": {"Y–O": 5}}, "neighbours_Å": "O 1.78, O 1.85, O 1.86, O 1.86", "guest's_Bader_charge_e": 1.38, "cell's_moment_μB": 2.0, "guest's_Hirshfeld_moment_μB": 1.72, "highest_filled_level": {"over_the_film's_valence_edge_eV": -0.31, "share_on_the_guest": 0.59}, "lowest_empty_level": {"over_the_film's_valence_edge_eV": 1.18, "share_on_the_guest": 0.78}}}}}, "doubts": ["Some of these results are doubtful; see the notes after them."], "notes_on_the_results": {"doubts": ["At charge 0 in cell 2, the film ends 0.11 eV lower in r²SCAN once the guest is taken out again, and that gain isn't counted.", "At charge +1 in cell 2, the film ends 0.11 eV lower in r²SCAN once the guest is taken out again, and that gain isn't counted."]}, "run_times": ["the guest's starting places, by geometry alone: 9 s on 4 vCPUs (Intel Xeon).", "relaxations with a learned potential, and not DFT, 10 runs (106 atoms): 5 to 16 s each on one shared H100.", "relaxations at each charge, in r²SCAN at the searches' cutoff, in our DFT code (106 atoms): 451 s on one H100.", "relaxations at each charge, in r²SCAN at the searches' cutoff, in our DFT code, 5 runs (106 atoms): 831 to 4,563 s each on 4 vCPUs (AMD EPYC, Intel Xeon).", "single points in r²SCAN, then r²SCAN+rVV10, then PBEsol, with the search for lower states, in our DFT code, 6 runs (105 to 106 atoms): 120 to 536 s each on 8 vCPUs (AMD EPYC, AMD EPYC 9755).", "single points in HSE06, then DD-PBE0, with the search for lower states, in our DFT code (105 atoms): 14 s on one H200.", "relaxations of the film with the guest taken out, in r²SCAN at the searches' cutoff, in our DFT code (105 atoms): 669 s on 4 vCPUs (AMD EPYC 9755).", "single points in r²SCAN, with the search for lower states, in our DFT code (105 atoms): 357 s on 8 vCPUs (AMD EPYC 9755).", "single points in HSE06, then DD-PBE0, with the search for lower states, in our DFT code, 5 runs (106 atoms): 38 to 60 s each on one H100.", "the free atom in r²SCAN, in our DFT code (1 atoms): 367 s on 8 vCPUs (AMD EPYC).", "the free atom in r²SCAN+rVV10, in our DFT code (1 atoms): 169 s on 8 vCPUs (AMD EPYC).", "the free atom in PBEsol, in our DFT code (1 atoms): 37 s on 8 vCPUs (AMD EPYC).", "the free atom in HSE06, in our DFT code (1 atoms): 197 s on 8 vCPUs (AMD EPYC).", "the free atom in DD-PBE0, in our DFT code (1 atoms): 283 s on 8 vCPUs (AMD EPYC).", "the guest's own crystal, relaxed in r²SCAN, in our DFT code (2 atoms): 24 s on 8 vCPUs (AMD EPYC).", "the guest's own crystal, relaxed in r²SCAN+rVV10, in our DFT code (2 atoms): 17 s on 8 vCPUs (AMD EPYC).", "the guest's own crystal, relaxed in PBEsol, in our DFT code (2 atoms): 10 s on 8 vCPUs (AMD EPYC)."]}